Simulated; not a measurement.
{"step": "WF* → W* + F*", "face": "W(110)", "about": "Part of a network of reactions for the thermal atomic layer deposition of W on itself. The slab was cut from the crystal at rev-vdW-DF2's lattice (a = 3.172 Å), and is 6.7 Å thick, with its lowest 50% of atoms held. In rev-vdW-DF2's tests of this slab with Cl, CO and an adatom, a finer k-mesh than the energies' moved an energy of adsorption by up to 0.04 eV (2.1%), a wider cell (where the site was the same) by 0.010 eV (0.5%), and more held layers by 0.02 eV (0.8%), where the percentages are of those energies' mean size.", "method": "Plane-wave PAW DFT in our DFT code. rev-vdW-DF2 made the structures and vibrations, from starts that learned potentials proposed, and r²SCAN+rVV10, optB88-vdW and RPBE are single points on those structures. optB88-vdW is close kin to rev-vdW-DF2, so their agreement shows little, and RPBE has no dispersion, so it binds large fragments too weakly. A star marks what is adsorbed. Each fragment is alone in its cell on a clean face, where a film that grows is crowded and rough. Energies are electronic, with no zero-point energy unless they say so. The slab is W64, with its lowest 32 atoms held, in a cell of 1.14 nm² by 22.5 Å, with a dipole correction. Its k-mesh is 3×3 for structures and 3×3 for energies, which are extrapolated from a Gaussian smearing of 0.2 eV. Each energy had a search for lower electronic states. rev-vdW-DF2's also tested for a magnet, and the other methods have spin only where it found one. Wavenumbers are with the slab held still, so by the reduced mass the stretch of a bond to one of its atoms is too low, by up to about half where that atom is much the lighter. Reactants and products are each at their lowest found, and apart, from runs that aren't among those timed here. Atoms count as bonded within 1.22 times the sum of their covalent radii plus 0.1 Å, and hollows of different stacking aren't told apart.", "search": "The learned potential PET-MAD began 18 scans and 40 guesses with the bonds half made, and refined the lowest, which it also tried at 24 other places. Another learned potential climbed from 32 copies of the lowest tops. DFT tried 3 of the lowest paths, and a lower one may exist. Moves between sites and conformers are taken to be faster than the step. One calculator jumped between all these structures, which is the likely cause of any warning on its trajectory's energy.", "known_errors": ["Against 15 barriers of small molecules on Ru, Rh, Ir and NiAl, derived from measurements (three are those of functionals that match molecular beams, one of them RPBE), the mean absolute error was 0.41 eV (46% of the mean size) in rev-vdW-DF2, 0.50 (55%) in r²SCAN+rVV10, 0.35 (39%) in optB88-vdW and 0.16 (18%) in RPBE. On average rev-vdW-DF2 put the 7 from the gas 0.56 eV (77%) too low, the 5 splittings on the surface 0.29 eV (31%) too low and the 3 recombinations 0.28 eV (22%) too high. In rev-vdW-DF2, 29 differences between them of over 0.2 eV (0.87 on average) were 58% off, and 86% had the right sign. So rev-vdW-DF2 missed our pass mark (0.2 eV and 25%, with differences under 50% off and 85% right in sign). RPBE met it. Trends between faces are barely tested. No measured case had a halogen, a precursor or a large ligand, or was on Mo or a silicide.", "In all 26 whole reactions that were checked against tabulated enthalpies (of metal halides, carbonyls and RuO₄), all four methods put the way from the gaseous precursor to the film too far uphill, by a mean 1.6 to 1.9 eV a molecule (47% to 57% of the mean size). Their spread doesn't show this error, and how it's shared among the steps is unknown.", "A random 162 steps were searched again on PET-MAD alone, about three times as hard and from another seed. In rev-vdW-DF2 its top was over 0.1 eV lower (about 14% of a typical barrier) in 24, and that much higher in 11. Only 10 of the lower ones were converged saddles that lead to the products, and those were at most 0.5 eV lower.", "As a test of the program alone, VASP made r²SCAN+rVV10 single points on the same structures for 1099 steps of smaller fragments without spin. Its barriers differed from our DFT code's by a mean 0.004 eV (0.6% of their mean size), and by at most 0.03."], "outcome": "The top is a saddle that was converged on DFT's forces, with a negative curvature along its mode. DFT relaxations from its two sides gave the structures before and after it. Those could stop at 0.05 eV/Å, so either may be a shelf and no true minimum.", "top_above_the_reactants_eV": {"rev-vdW-DF2": 0.96, "r²SCAN+rVV10": 1.06, "optB88-vdW": 0.93, "RPBE": 1.13, "range": "0.20 eV, 20% of their mean size (0.13 eV without RPBE)"}, "reaction_energy_eV": {"rev-vdW-DF2": 0.62, "r²SCAN+rVV10": 0.65, "optB88-vdW": 0.61, "RPBE": 0.86, "range": "0.25 eV, 36% of their mean size (0.04 eV without RPBE)", "signs": "agree"}, "rates": {"about": "By transition-state theory, at kT/h over the highest in free energy of the top and the two sides, with no tunnelling, diffusion or count of equivalent paths. Where two fragments meet, a constant is per site, and is to be multiplied by both coverages. The adsorbate's atoms vibrate harmonically on a rigid slab, with imaginary modes and those under 50 cm⁻¹ raised to that, which understates the entropy of what is loosely bound.", "°C": [200, 300, 400], "forward": {"rev-vdW-DF2_zero_point_change_to_the_top_eV": -0.02, "rev-vdW-DF2_prefactor_over_the_top_at_300_°C_per_s": "2.6e+12", "log10_rate_constant_per_s": {"rev-vdW-DF2": [2.4, 4.1, 5.4], "r²SCAN+rVV10": [1.3, 3.2, 4.6], "optB88-vdW": [2.6, 4.4, 5.6], "RPBE": [0.5, 2.6, 4.1], "range": [2.1, 1.8, 1.5], "range_without_RPBE": [1.3, 1.2, 1.0]}}, "backward": {"rev-vdW-DF2_zero_point_change_to_the_top_eV": -0.01, "rev-vdW-DF2_prefactor_over_the_top_at_300_°C_per_s": "4.7e+12", "log10_rate_constant_per_s": {"rev-vdW-DF2": [9.2, 9.8, 10.3], "r²SCAN+rVV10": [8.4, 9.2, 9.7], "optB88-vdW": [9.3, 9.9, 10.4], "RPBE": [9.9, 10.4, 10.7], "range": [1.5, 1.2, 1.0], "range_without_RPBE": [0.9, 0.7, 0.7]}}}, "in_rev-vdW-DF2": {"apart": {"WF*": "W to 4 W", "W*": "W to 4 W", "F*": "F to 2 W"}, "along_the_path": {"before": {"eV_against_the_top_on_the_structures_mesh": -0.97, "parting_W1–F2_Å": 1.89, "bonded": "W to 4 W"}, "top": {"eV_against_the_top_on_the_structures_mesh": 0.0, "parting_W1–F2_Å": 3.23, "bonded": "W to 4 W; F to 1 W"}, "after": {"eV_against_the_top_on_the_structures_mesh": -0.26, "parting_W1–F2_Å": 3.67, "bonded": "W to 4 W; F to 2 W"}}, "at_the_top": {"bonds_to_the_slab_Å": {"W1–W(s)": [2.47, 2.47, 2.61, 2.97], "F2–W(s)": [1.98]}, "bader_charge_e": -0.79, "bader_charges_e": {"W1": -0.09, "F2": -0.7}, "work_function_eV": {"clean": 5.02, "with_it": 4.72}, "d_band_centre_of_the_bonded_atoms_when_clean_eV": 0.0, "largest_move_of_a_slab_atom_Å": 0.22, "wavenumbers_cm-1": "19i 66 73 110 187 474", "structure_Å": "W1 0.00 0.00 1.85; F2 -2.64 1.85 2.05; W(s) -1.17 -1.16 0.00; W(s) -2.03 1.43 0.22; W(s) 1.60 -1.13 0.12; W(s) 0.70 1.49 0.01"}}, "run_times": ["a search for a fragment's poses with the learned potential PET-MAD (66 atoms): 92 s on 16 vCPUs (Intel Xeon).", "a search for a step's saddles with the learned potential PET-MAD (66 atoms): 236 s on 16 vCPUs (AMD EPYC).", "rev-vdW-DF2 search for a saddle and its ends in our DFT code, with the learned potential PET-MAD choosing the steps, 2 runs (66 atoms): 992 to 1,839 s each on 16 vCPUs (AMD EPYC, Intel Xeon).", "rev-vdW-DF2 relaxation of a slab in our DFT code (64 atoms): 78 s on 16 vCPUs (Intel Xeon).", "rev-vdW-DF2 single point on a slab in our DFT code, with a search for lower electronic states, 3 runs (64 to 66 atoms): 35 to 412 s each on 16 vCPUs (AMD EPYC, Intel Xeon).", "r²SCAN+rVV10 single point on a slab in our DFT code, with a search for lower electronic states, 2 runs (64 to 66 atoms): 196 to 439 s each on 16 vCPUs (Intel Xeon).", "optB88-vdW single point on a slab in our DFT code, with a search for lower electronic states, 2 runs (64 to 66 atoms): 51 to 75 s each on 16 vCPUs (AMD EPYC).", "RPBE single point on a slab in our DFT code, with a search for lower electronic states, 2 runs (64 to 66 atoms): 36 to 117 s each on 16 vCPUs (AMD EPYC, Intel Xeon).", "searches for saddles and their ends with a learned potential, and not DFT (66 atoms): 15 s on one shared H100.", "rev-vdW-DF2 force constants of an adsorbate by finite differences in our DFT code (66 atoms): 444 s on 16 vCPUs (Intel Xeon)."]}